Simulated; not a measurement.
{"material": "amorphous SiO₂/largely crystalline HfO₂ with an oxide layer of 50% Ge and 50% Nb", "family": "dipole layers between amorphous silica and largely crystalline hafnia", "design": {"dopant": "Nb", "codopant": "Ge", "share": 50}, "added_cations_1e14_per_cm2": {"Ge": 3.63, "Nb": 3.63}, "method": "Learned potentials made this structure. NEP89 quenched the two films, and PET-MAD relaxed them, and then, with every mass set to 25 u, melted the middle of the stack at 5000 K, held it at 3200 K for 4.5 ps, cooled it to 1400 K in 9 ps and then to 100 K, and relaxed it. r²SCAN at 500 eV (PAW, Γ point, dipole correction) then relaxed it for up to 12 steps, towards 0.12 eV/Å. Atoms tagged 0 stayed where the potentials put them, and those tagged 2 moved as one body. The undoped stacks' and crystalline oxides' values were calculated beforehand in the DFT code, with the same PAW files. A threshold shift is the vacuum step of a blank, which is the same stack with a layer of HfO₂, less this stack's.", "check_against_measurements": "This method missed its check: for six elements, differences between mean shifts were 0.32 V off, where 0.25 was allowed and predicting no change gives 0.44. That supports a large change's direction, and not its size. The other quantities are unchecked. No measured shift was compared for Ge. No measured shift was compared for Nb.", "limits": "There is no silicon channel, gate metal or fixed charge, and the layer was put at the interface by hand. The potentials have no explicit long-range electrostatics. PET-MAD's energies favour large dipoles more than r²SCAN's do, so it probably exaggerates differences between layers. The slab's free faces can set its gap. The melt's height is fixed by an assumed volume for each oxide, which the added thickness mostly repeats.", "note": "This is one small glass. Its step scatters from glass to glass by 0.6 to 1.2 V, depending on the layer, so only the mean of many is a prediction. A state's shares are as the DFT code divides it among the atoms, and another division would give other shares.", "zero_of_the_shifts": "The blank only adds HfO₂ to HfO₂, which should shift nothing, yet its vacuum step lies 0.26 ± 0.05 V from that of the stack with no layer, for an unknown cause. So the zero of these shifts is unsure by about that much, and those from the blank were mostly more negative than the measured ones. This layer's mean shift is negative from the blank and positive from the stack with no layer, so the calculation doesn't show which way it moves a threshold.", "threshold_shift_of_all_cells_V": {"mean": -0.135, "standard_error": 0.064, "cells": 125, "mean_from_the_stack_with_no_layer": 0.124}, "r2SCAN": {"vacuum_step_hafnia_less_silica_eV": -1.813, "slab_gap_eV": 3.673, "highest_filled_state_shares": {"O": 0.95, "Si": 0.0, "Hf": 0.03, "Nb": 0.01, "Ge": 0.0}, "lowest_empty_state_shares": {"O": 0.34, "Si": 0.01, "Hf": 0.05, "Nb": 0.58, "Ge": 0.03}, "threshold_shift_V": 0.723, "largest_force_left_eV_per_angstrom": 0.07, "dopants": {"Ge": {"effective_coordination_number": 4.02, "oxygen_bond_angstrom": 1.767, "share_of_its_oxygens_on_Si": 0.19, "share_of_its_oxygens_on_Hf": 0.5}, "Nb": {"effective_coordination_number": 4.49, "oxygen_bond_angstrom": 1.913, "share_of_its_oxygens_on_Si": 0.21, "share_of_its_oxygens_on_Hf": 0.47}}, "Si_O_Si_bridges": 44, "oxygens_on_one_Si": 8, "O_O_bonds": 0}, "structure_from_the_learned_potentials": {"cell_angstrom": [10.5, 10.5, 30.0], "elements": "O O O Si O O Si Si O O O O O O Si O O Si Si O O O Si O O Si Si Si Si O O O Si Si O O O O O O O O O Si O Si O O O O O O Si Si Si O Si O Si O Si O O Si O Si Si O O O O O O O Hf Hf O O O Hf O O O Hf O Hf Hf O O O O Hf O Hf O O Hf O Hf O Hf O O Hf O Hf O O O O O O Hf O O O O Hf Hf Hf O O O O O Hf O Hf O O O Hf Hf Hf O O Hf O Hf O O O O O Nb Nb O O O Nb O O Ge O O O O O O O Nb O O O Ge Ge O O O Ge", "tags": "01010100010011000111100111110000001010000111001100110011100000001111001121211112211112222111111121111222212212222111221122211112121121122122112111111111111111111111111111", "positions_angstrom": [[1.491, 1.993, 9.036], [2.443, 4.101, 10.592], [9.067, 2.102, 5.53], [6.265, 9.43, 10.903], [9.126, 8.83, 7.688], [2.837, 6.158, 12.305], [10.117, 4.784, 8.412], [3.852, 3.66, 6.699], [1.049, 8.034, 7.754], [5.331, 8.458, 10.09], [8.272, 7.332, 5.687], [5.706, 0.946, 8.257], [7.251, 2.099, 10.035], [0.404, 10.23, 8.694], [5.2, 6.271, 7.314], [8.322, 10.027, 5.492], [3.523, 3.583, 8.259], [0.575, 0.835, 9.814], [2.303, 4.645, 12.112], [0.703, 4.568, 12.39], [9.305, 9.377, 12.62], [2.605, 4.09, 5.787], [10.39, 8.672, 8.69], [0.9, 10.42, 11.181], [8.934, 5.884, 12.49], [8.472, 2.122, 11.113], [7.878, 8.922, 13.286], [9.798, 4.844, 11.595], [1.323, 4.971, 6.161], [8.034, 4.657, 5.884], [4.728, 7.453, 6.308], [4.507, 6.543, 8.761], [7.152, 0.854, 9.008], [3.943, 8.838, 6.604], [2.822, 7.953, 10.48], [4.949, 4.838, 6.609], [10.157, 5.058, 10.003], [9.481, 3.463, 7.708], [6.614, 1.457, 5.811], [8.233, 0.871, 7.789], [0.058, 4.29, 5.422], [7.374, 10.018, 9.876], [3.443, 1.022, 12.91], [4.011, 7.94, 9.394], [1.112, 4.947, 7.789], [1.286, 8.006, 6.142], [9.725, 1.549, 10.301], [3.862, 2.018, 10.482], [4.82, 10.1, 6.177], [6.773, 6.34, 7.575], [8.791, 3.611, 11.511], [10.076, 8.281, 10.218], [9.26, 3.594, 6.091], [5.319, 1.043, 6.667], [2.823, 2.905, 9.56], [3.36, 8.623, 13.094], [4.599, 1.499, 11.836], [9.29, 6.03, 7.772], [9.034, 8.709, 6.063], [0.013, 8.662, 5.414], [8.076, 6.075, 6.691], [2.578, 8.879, 5.753], [1.52, 6.485, 5.664], [8.101, 0.973, 6.166], [6.949, 8.535, 12.018], [2.521, 7.697, 12.049], [0.013, 9.08, 11.603], [0.988, 8.048, 12.367], [3.565, 8.89, 8.183], [4.25, 2.17, 6.271], [5.394, 0.15, 11.484], [3.184, 5.376, 15.513], [6.888, 5.329, 23.88], [7.89, 3.086, 17.804], [4.176, 5.566, 23.98], [9.871, 3.701, 17.498], [2.326, 5.685, 18.379], [1.917, 8.199, 18.63], [9.701, 3.551, 19.674], [4.293, 1.663, 24.019], [8.2, 0.214, 24.022], [6.12, 0.129, 20.515], [7.542, 4.081, 20.848], [3.212, 8.374, 20.036], [4.759, 7.096, 19.754], [6.958, 7.256, 23.193], [1.394, 3.522, 22.411], [5.255, 7.279, 24.413], [10.474, 3.446, 23.999], [8.264, 1.379, 21.644], [2.393, 3.876, 20.716], [6.523, 10.4, 16.051], [3.968, 3.817, 18.204], [6.336, 8.645, 19.446], [9.472, 1.184, 18.949], [0.78, 0.305, 17.604], [9.551, 9.036, 23.815], [2.557, 6.655, 21.029], [3.561, 5.248, 19.891], [4.512, 9.52, 18.972], [7.931, 2.348, 19.801], [8.017, 8.014, 24.586], [8.303, 6.139, 22.049], [9.166, 5.066, 23.574], [5.683, 1.912, 22.586], [9.69, 8.823, 20.401], [2.707, 2.072, 22.938], [4.886, 5.353, 22.165], [1.033, 7.611, 16.08], [2.322, 4.978, 23.417], [2.971, 10.455, 24.179], [8.475, 8.969, 22.105], [6.378, 3.834, 22.432], [1.19, 2.982, 18.164], [3.23, 9.408, 21.83], [5.903, 2.667, 19.532], [10.25, 6.726, 24.06], [4.166, 8.892, 23.649], [7.581, 6.56, 17.522], [4.711, 1.011, 19.371], [4.624, 3.613, 24.494], [5.484, 10.473, 24.14], [8.011, 3.253, 23.478], [2.804, 1.125, 19.975], [7.669, 6.991, 19.603], [9.117, 5.502, 20.312], [0.67, 10.133, 20.554], [9.378, 1.758, 23.356], [8.436, 10.334, 16.581], [0.198, 0.308, 23.967], [6.232, 5.243, 17.707], [5.894, 3.266, 17.322], [6.82, 0.073, 22.514], [0.908, 1.648, 19.607], [8.152, 9.665, 19.373], [2.869, 7.306, 23.875], [1.68, 0.176, 22.446], [9.466, 5.766, 18.211], [1.286, 6.783, 22.668], [5.791, 8.727, 22.246], [0.404, 1.83, 21.742], [10.464, 4.967, 21.969], [0.828, 8.752, 22.782], [1.512, 0.157, 14.936], [7.678, 5.69, 14.021], [0.82, 6.996, 17.652], [8.081, 1.369, 12.502], [7.722, 3.805, 13.896], [7.958, 7.601, 14.195], [2.544, 4.2, 16.871], [6.6, 8.38, 17.456], [3.298, 3.896, 13.171], [9.483, 10.19, 17.901], [8.237, 5.621, 15.801], [9.909, 8.453, 18.247], [10.091, 2.321, 16.024], [5.589, 2.482, 12.672], [4.485, 10.105, 15.342], [2.398, 2.476, 16.011], [5.52, 1.122, 17.507], [3.153, 10.181, 14.156], [0.766, 4.957, 16.622], [6.791, 1.755, 15.323], [10.445, 7.045, 20.652], [1.023, 1.36, 16.167], [7.051, 2.215, 13.669], [4.957, 3.534, 15.581], [7.068, 9.972, 14.184], [5.724, 5.666, 13.89], [4.362, 4.652, 14.392]]}, "structure_after_r2SCAN": {"cell_angstrom": [10.5, 10.5, 30.0], "elements": "O O O Si O O Si Si O O O O O O Si O O Si Si O O O Si O O Si Si Si Si O O O Si Si O O O O O O O O O Si O Si O O O O O O Si Si Si O Si O Si O Si O O Si O Si Si O O O O O O O Hf Hf O O O Hf O O O Hf O Hf Hf O O O O Hf O Hf O O Hf O Hf O Hf O O Hf O Hf O O O O O O Hf O O O O Hf Hf Hf O O O O O Hf O Hf O O O Hf Hf Hf O O Hf O Hf O O O O O Nb Nb O O O Nb O O Ge O O O O O O O Nb O O O Ge Ge O O O Ge", "tags": "01010100010011000111100111110000001010000111001100110011100000001111001121211112211112222111111121111222212212222111221122211112121121122122112111111111111111111111111111", "positions_angstrom": [[1.491, 1.993, 9.036], [2.388, 4.104, 10.514], [9.067, 2.102, 5.53], [6.291, 9.397, 10.91], [9.126, 8.83, 7.688], [2.815, 6.19, 12.199], [10.117, 4.784, 8.412], [3.852, 3.66, 6.699], [1.049, 8.034, 7.754], [5.351, 8.43, 10.096], [8.272, 7.332, 5.687], [5.706, 0.946, 8.257], [7.251, 2.13, 9.992], [0.413, 10.227, 8.691], [5.2, 6.271, 7.314], [8.322, 10.027, 5.492], [3.523, 3.583, 8.259], [0.568, 0.842, 9.798], [2.291, 4.674, 12.015], [0.699, 4.586, 12.365], [9.278, 9.332, 12.672], [2.605, 4.09, 5.787], [10.39, 8.672, 8.69], [0.823, 10.448, 11.192], [8.981, 6.011, 12.373], [8.497, 2.2, 11.028], [7.833, 8.937, 13.338], [9.835, 4.899, 11.53], [1.323, 4.971, 6.161], [8.034, 4.657, 5.884], [4.728, 7.453, 6.308], [4.507, 6.543, 8.761], [7.152, 0.854, 9.008], [3.943, 8.838, 6.604], [2.804, 8.014, 10.442], [4.949, 4.838, 6.609], [10.225, 5.134, 9.976], [9.481, 3.463, 7.708], [6.614, 1.457, 5.811], [8.233, 0.871, 7.789], [0.058, 4.29, 5.422], [7.393, 10.023, 9.891], [3.48, 1.032, 12.847], [4.019, 7.946, 9.39], [1.112, 4.947, 7.789], [1.286, 8.006, 6.142], [9.736, 1.622, 10.218], [3.852, 2.0, 10.424], [4.82, 10.1, 6.177], [6.773, 6.34, 7.575], [8.785, 3.711, 11.388], [10.05, 8.297, 10.22], [9.26, 3.594, 6.091], [5.319, 1.043, 6.667], [2.812, 2.895, 9.53], [3.385, 8.65, 13.022], [4.613, 1.488, 11.757], [9.29, 6.03, 7.772], [9.034, 8.709, 6.063], [0.013, 8.662, 5.414], [8.076, 6.075, 6.691], [2.578, 8.879, 5.753], [1.52, 6.485, 5.664], [8.101, 0.973, 6.166], [6.96, 8.483, 12.042], [2.509, 7.74, 12.006], [-0.03, 9.088, 11.613], [0.98, 8.076, 12.352], [3.565, 8.89, 8.183], [4.25, 2.17, 6.271], [5.42, 0.135, 11.449], [3.286, 5.725, 15.147], [6.919, 5.645, 23.454], [7.953, 3.349, 17.398], [4.207, 5.882, 23.554], [9.853, 4.188, 16.926], [2.376, 6.023, 17.955], [2.072, 8.535, 18.09], [9.722, 3.945, 19.166], [4.323, 1.98, 23.593], [8.231, 0.531, 23.596], [6.22, 0.407, 20.113], [7.608, 4.415, 20.455], [3.222, 8.722, 19.612], [4.757, 7.396, 19.36], [6.988, 7.573, 22.767], [1.425, 3.838, 21.984], [5.285, 7.595, 23.986], [10.505, 3.762, 23.573], [8.292, 1.711, 21.24], [2.337, 4.185, 20.243], [6.456, 10.565, 15.903], [4.058, 4.204, 17.855], [6.366, 8.883, 19.086], [9.534, 1.397, 18.742], [0.793, 0.779, 17.234], [9.581, 9.353, 23.389], [2.547, 7.009, 20.593], [3.563, 5.579, 19.486], [4.578, 9.828, 18.614], [8.035, 2.711, 19.391], [8.047, 8.331, 24.16], [8.334, 6.455, 21.622], [9.197, 5.382, 23.147], [5.714, 2.229, 22.16], [9.809, 9.214, 20.012], [2.737, 2.389, 22.511], [4.917, 5.669, 21.739], [1.175, 8.056, 15.588], [2.353, 5.295, 22.99], [3.002, 10.771, 23.753], [8.506, 9.286, 21.678], [6.409, 4.151, 22.005], [1.177, 3.422, 17.694], [3.292, 9.757, 21.412], [5.983, 2.988, 19.167], [10.28, 7.042, 23.633], [4.196, 9.209, 23.223], [7.697, 6.927, 16.964], [4.789, 1.318, 19.057], [4.654, 3.93, 24.068], [5.515, 10.79, 23.713], [8.042, 3.569, 23.052], [2.866, 1.527, 19.524], [7.616, 7.166, 19.05], [9.139, 5.86, 19.858], [0.88, 10.425, 20.119], [9.408, 2.074, 22.93], [8.446, 10.68, 16.266], [0.229, 0.625, 23.54], [6.376, 5.579, 17.021], [5.961, 3.554, 16.978], [6.851, 0.389, 22.087], [0.996, 2.072, 19.141], [8.192, 9.838, 18.989], [2.9, 7.623, 23.449], [1.71, 0.493, 22.02], [9.578, 6.223, 17.763], [1.317, 7.1, 22.242], [5.822, 9.044, 21.82], [0.431, 2.149, 21.299], [10.494, 5.288, 21.532], [0.859, 9.069, 22.356], [1.421, 0.415, 14.629], [7.762, 5.724, 13.841], [0.931, 7.37, 17.138], [8.172, 1.447, 12.427], [7.683, 3.9, 13.663], [7.885, 7.69, 14.409], [2.625, 4.519, 16.496], [6.607, 8.714, 17.066], [3.366, 3.946, 12.987], [9.544, 10.54, 17.535], [8.586, 5.518, 15.531], [10.066, 8.839, 17.847], [10.127, 2.741, 15.53], [5.623, 2.524, 12.484], [4.394, 10.222, 15.273], [2.44, 2.794, 15.631], [5.516, 1.424, 17.209], [3.076, 10.209, 14.074], [0.892, 5.391, 16.152], [6.739, 1.946, 15.147], [10.445, 7.408, 20.252], [1.023, 1.745, 15.738], [7.048, 2.267, 13.502], [4.914, 3.75, 15.309], [6.988, 10.097, 14.042], [5.82, 5.816, 13.59], [4.418, 4.868, 14.091]]}, "run_times": ["melt and quench of 2 cells with the learned potential PET-MAD, 64 runs (170 atoms): 2,487 to 5,472 s each on 4 vCPUs (AMD EPYC, Intel Xeon).", "r²SCAN relaxation, 128 runs (170 atoms): 121 to 1,749 s each on 16 vCPUs (AMD EPYC, Intel Xeon).", "HSE06 single point, 4 runs (170 atoms): 461 to 986 s each on 16 vCPUs (AMD EPYC, Intel Xeon)."]}